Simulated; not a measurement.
{"film": "amorphous In–Ga–Zn oxide (In:Ga:Zn = 2:1:2)", "defect": "one added H", "method": "Plane-wave PAW DFT in VASP 6.6.1, with the potentials In_d, Ga_d_GW, Zn, O and H, at 450 eV, in a periodic amorphous cell of about 72 metal atoms, made self-consistent at the one k-point (¼, ¼, ¼). Each run begins with a rough one in PBEsol, which in a charged cell gives a BRMIX warning, as it starts from neutral atoms. Every run is a single point at a structure that r²SCAN relaxed in our DFT code, in a cell that a learned potential had quenched. A defect's structure is a minimum from a search about one site. It needn't be the lowest there, nor its charge the stable one. The cell has one defect for about 100 O, and a uniform background cancels any charge. Its O are matched to the perfect film's by the least movement, which also names any vacant site, and a distance from the defect is from the nearest of that site and its H. The O K edge is the absorption of X-rays by one O's 1s electron, in the dipole approximation, as the mean of three polarisations. The cell is made self-consistent, without spin, with a whole 1s electron or half of one taken from that O and from the cell, in the meta-GGA r²SCAN or LAK. With that density held, the empty levels are found at four special k-points. A line's energy is its level, plus the cost in total energy of the whole hole in the same functional, plus one constant for each method, which puts crystalline ZnO's highest peak at 537.6 eV, the median of seven published spectra, which span 1.1 eV. Lines are Gaussians, 1 eV wide at half height, and there are no vibrations or excitations of a second electron. Everything is for 528 to 548 eV. The edge is where the cross-section first reaches 0.25 Mb, the mean energy is weighted by it, and a peak is a maximum that stands out by 3% of the highest. An initial-state shift is the depth of r²SCAN's 1s level with no hole, less the mean in the perfect cell. For that, the levels of the half of the atoms that lie furthest from the defect are aligned with the perfect cell's. The O is the hydroxyl's, or at a vacancy the one within 4 Å whose level the vacancy changes most, up or down. It's compared with the O at the same site of the perfect film. A film's spectrum would be the mean over all its O. The initial-state shifts aren't corrected for the charged defect's periodic images or background. In, Ga and Zn count as bonded to O within 2.65, 2.35 and 2.5 Å, and to H within 2.45, 2.2 and 2.25, and H to O within 1.3.", "film's_making": "The film is modelled by 7 cubic, periodic and stoichiometric cells of 161 atoms, with no surface and no hydrogen of their own. A learned potential cooled each from a melt, at 10 K/ps from 1,900 to 700 K, at no pressure. 1 more of this film's cells was dropped for beginning to crystallise. r²SCAN relaxed the cells to zero pressure, though a cube keeps a shear stress of about 1 GPa, and aged them: it put a vacancy (neutral, and +2) or a proton at each O, or a hydride beside each metal atom, relaxed, undid that and relaxed again, and kept any form that was over 0.04 eV lower with no O–O or metal–metal bond. A wider search can still find lower ones. A sputtered or ALD film isn't made so, and its structure may differ.", "known_errors": "At three sites in r²SCAN with a whole hole, a 3×3×3 mesh in place of the four k-points changed the cross-section by 1% on average, and moved the edge and peaks by at most 0.1 eV, though a faint peak can come or go. No larger cell was tried, and no second code has repeated a spectrum.", "lab_check": "Six measured peaks of crystalline β-Ga₂O₃, In₂O₃ and Mg(OH)₂ were compared with our nearest ones. On the scale that we had fixed beforehand, from the highest peaks of ZnO and MgO, r²SCAN's with a whole hole were 1.0 eV off on average, or 30% of the peaks' spacing, which misses our bar of 15%. That matched different peaks of MgO, so after seeing the spectra we set the scale here on ZnO alone. On it the miss is 0.5 eV (15%) with a whole hole in either functional, which is no fresh test. Half a hole does as well on the oxides, but gives no separate first peak in the hydroxide. The heights weren't checked, and we found no measured spectrum of a film like these or of a defect.", "series": "O K edges: added H atoms in amorphous In–Ga–Zn oxide (In:Ga:Zn = 2:1:2)", "cell": {"name": "cell 5, site 114", "atoms_with_no_defect": "In28 Ga14 Zn28 O91", "side_Å": 12.76, "film's_density_g/cm³": 6.03}, "charge": "+1", "hydrogen_is": "a hydroxyl", "atoms_within_4_Å_of_the_defect_or_described_below,_by_their_numbers_in_this_cell,_xyz_in_Å": "H 161: 0.00 0.00 0.00; O 71: -0.72 0.70 -0.15; O 90: 1.12 -1.16 -0.07; In 11: 0.46 2.08 -1.54; Zn 67: -1.07 2.03 1.34; In 5: -2.61 -0.28 -0.48; Ga 28: 0.92 -1.97 1.59; O 76: 2.26 1.42 -0.74; O 83: -1.82 -2.25 -0.26; In 26: -0.04 -2.81 -1.11; O 114: -0.74 -2.04 2.45; In 13: 3.20 -0.58 -0.40; O 104: 0.60 0.75 -3.16; O 125: -1.02 0.98 3.01; O 149: -0.21 3.36 0.20; Ga 39: 2.75 2.15 0.88; O 136: -2.33 -0.38 -2.73; O 111: 2.23 -1.16 2.63; Ga 41: -0.67 -0.53 -3.55; O 91: 1.93 1.83 2.53; O 108: -3.32 -0.45 1.55; O 155: -1.43 2.69 -2.28; Ga 33: -1.04 -0.74 3.68; O 86: 0.82 -3.71 0.90; O 116: -0.11 -2.25 -3.22", "O": "atom 71", "is": "a hydroxyl's O", "neighbours_(and_how_many_O_each_metal_has)": "Zn at 2.03 Å (4 O), In at 2.15 Å (6 O), In at 2.29 Å (6 O); H at 1.011 Å", "from_the_defect_Å": 1.01, "in_the_perfect_film": "Zn at 1.90 Å (4 O), In at 2.04 Å (6 O), In at 2.08 Å (5 O)", "moved_from_there_Å": 0.19, "initial-state_shift_in_r²SCAN_eV": 0.64, "of_which_the_change_from_the_perfect_film_eV": 1.53, "absorption_in_the_perfect_film": {"cross-section_in_Mb_at_every_0.5_eV_from_528_eV": {"r²SCAN, whole hole": "0.00 0.00 0.00 0.01 0.02 0.06 0.13 0.23 0.36 0.56 0.78 0.91 0.94 0.77 0.61 0.59 0.60 0.67 0.79 0.84 0.80 0.74 0.66 0.60 0.62 0.61 0.49 0.39 0.38 0.38 0.35 0.33 0.29 0.27 0.28 0.30 0.31 0.32 0.34 0.33 0.32", "r²SCAN, half a hole": "0.00 0.00 0.01 0.03 0.06 0.10 0.17 0.24 0.36 0.51 0.70 0.94 0.97 0.77 0.67 0.65 0.70 0.84 0.94 0.96 0.97 0.87 0.78 0.82 0.88 0.79 0.63 0.54 0.47 0.43 0.43 0.41 0.36 0.34 0.35 0.36 0.36 0.38 0.37 0.34 0.34", "LAK, whole hole": "0.00 0.00 0.00 0.01 0.03 0.06 0.13 0.23 0.36 0.57 0.77 0.90 0.94 0.77 0.62 0.58 0.59 0.66 0.76 0.81 0.77 0.71 0.62 0.57 0.60 0.58 0.47 0.38 0.38 0.38 0.35 0.32 0.28 0.26 0.27 0.29 0.31 0.32 0.33 0.32 0.31"}, "peaks_in_eV_(and_Mb)": {"r²SCAN, whole hole": "533.8 (0.95), 537.4 (0.84), 540.2 (0.63)", "r²SCAN, half a hole": "533.8 (1.00), 537.8 (0.97), 540.0 (0.88), 546.6 (0.38)", "LAK, whole hole": "533.8 (0.95), 537.4 (0.81), 540.2 (0.61)"}, "edge_eV": {"r²SCAN, whole hole": 531.58, "r²SCAN, half a hole": 531.54, "LAK, whole hole": 531.58}, "mean_energy_eV": {"r²SCAN, whole hole": 538.32, "r²SCAN, half a hole": 538.53, "LAK, whole hole": 538.27}}, "absorption_with_the_defect": {"cross-section_in_Mb_at_every_0.5_eV_from_528_eV": {"r²SCAN, whole hole": "0.00 0.00 0.00 0.00 0.00 0.00 0.00 0.00 0.02 0.05 0.12 0.23 0.35 0.54 0.74 0.88 0.88 0.78 0.74 0.72 0.76 0.99 1.40 1.70 1.58 1.24 0.89 0.67 0.59 0.49 0.36 0.27 0.24 0.23 0.20 0.19 0.19 0.21 0.26 0.29 0.32", "r²SCAN, half a hole": "0.00 0.00 0.00 0.00 0.00 0.00 0.00 0.02 0.04 0.08 0.15 0.21 0.33 0.51 0.68 0.84 0.78 0.65 0.62 0.61 0.67 0.80 0.97 1.13 1.31 1.50 1.59 1.56 1.33 0.95 0.63 0.46 0.38 0.32 0.28 0.26 0.26 0.29 0.32 0.35 0.38", "LAK, whole hole": "0.00 0.00 0.00 0.00 0.00 0.00 0.00 0.00 0.01 0.04 0.11 0.22 0.33 0.50 0.73 0.89 0.92 0.83 0.77 0.72 0.76 0.95 1.33 1.64 1.53 1.19 0.87 0.64 0.56 0.50 0.39 0.29 0.25 0.23 0.21 0.20 0.19 0.21 0.25 0.28 0.31"}, "peaks_in_eV_(and_Mb)": {"r²SCAN, whole hole": "535.7 (0.90), 539.6 (1.71)", "r²SCAN, half a hole": "535.6 (0.85), 541.1 (1.60)", "LAK, whole hole": "535.8 (0.93), 539.6 (1.65)"}, "edge_eV": {"r²SCAN, whole hole": 533.59, "r²SCAN, half a hole": 533.7, "LAK, whole hole": 533.66}, "mean_energy_eV": {"r²SCAN, whole hole": 539.36, "r²SCAN, half a hole": 540.03, "LAK, whole hole": 539.36}}, "change_from_the_perfect_film_eV": {"edge": {"r²SCAN, whole hole": 2.01, "r²SCAN, half a hole": 2.16, "LAK, whole hole": 2.09}, "mean energy": {"r²SCAN, whole hole": 1.04, "r²SCAN, half a hole": 1.5, "LAK, whole hole": 1.08}}, "run_times": ["r²SCAN ground state, with core levels and field gradients, in VASP, 2 runs (161 to 162 atoms): 564 to 652 s each on 16 vCPUs (AMD EPYC).", "r²SCAN single point with a core hole, and its absorption at that density, in VASP, 2 runs (161 to 162 atoms): 2,234 to 2,530 s each on 16 vCPUs (Intel Xeon).", "r²SCAN single point with half a core hole, and its absorption at that density, in VASP, 2 runs (161 to 162 atoms): 1,882 to 2,674 s each on 16 vCPUs (AMD EPYC, Intel Xeon).", "LAK single point with a core hole, and its absorption at that density, in VASP, 2 runs (161 to 162 atoms): 1,908 to 3,161 s each on 16 vCPUs (AMD EPYC, Intel Xeon).", "LAK ground state, with core levels and field gradients, in VASP, 2 runs (161 to 162 atoms): 592 to 783 s each on 16 vCPUs (AMD EPYC, Intel Xeon)."]}